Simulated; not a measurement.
{"formula": "HgBi2", "space_group": "P-3m1", "property": "phonon spectrum", "method": {"name": "harmonic phonons by finite displacements in r²SCAN+rVV10", "program": "The DFT code for the forces and phonopy 4.13 for the interpolation, with our own scripts for the force constants and sums", "known_error": "In our tests on crystals that r²SCAN makes metals without moments, the entropy at 298 K was typically 2% from the measured one and at worst 13% too low (13 crystals), the highest optical frequency at Γ, without any longitudinal shift, typically 4% and at worst 14% (14), and the zone's boundary wasn't tested."}, "notes": ["The force constants are from frozen waves at 4 distinct wavevectors, on a superlattice that is at least 8 Å across. The softest waves were calculated again with more k-points.", "The electrons are smeared by 0.15 eV, which weakens any anomaly that comes from the Fermi surface.", "On a superlattice under 10 Å across the displacements may be off by 5% or more, since it has few of the long waves on which they rest.", "The sums over the modes are given whether or not the crystal survives to each temperature, and leave out anharmonicity, thermal expansion and the electrons' part.", "The k-points can move a metal's low modes far: in our tests a denser mesh raised one by half in one metal, and made a large imaginary one real in another.", "An instability that the Fermi surface causes between the calculated wavevectors could be missed, as could a weak one to a uniform strain.", "The Debye temperature is that of a Debye spectrum with the same mean frequency, and can lie far from the usual one, which rests on the sound waves.", "The dispersion's lines are in the reciprocal axes of the conventional cell, and run from Γ up to the wave that doubles the primitive cell. A point with * is interpolated, which is least sure for the lowest branches, and can make a real mode imaginary. On a superlattice under 10 Å across, a low mode with * can be off by half or more, as one was in our test of HfVGe.", "The vibrations are calculated without spin–orbit coupling, which can shift them with such heavy atoms."], "values": {"has_imaginary_modes": false, "highest_frequency_cm-1": 115, "optical_frequencies_at_gamma_cm-1": [59, 59, 70, 79, 79, 100], "frequencies_at_zone_boundary_cm-1": {"L": [16, 18, 42, 48, 65, 71, 83, 91, 105], "M": [19, 36, 44, 47, 50, 72, 88, 98, 109], "A": [32, 32, 45, 47, 47, 53, 98, 98, 115]}, "dispersion_cm-1": {"(ζ, 0, 0)": {"ζ = 0": [0, 0, 0, 59, 59, 70, 79, 79, 100], "ζ = 1/8*": [15, 15, 23, 54, 56, 65, 82, 86, 100], "ζ = 1/4*": [27, 27, 41, 47, 51, 59, 89, 93, 102], "ζ = 3/8*": [25, 34, 40, 48, 53, 63, 91, 95, 107], "ζ = 1/2": [19, 36, 44, 47, 50, 72, 88, 98, 109]}, "(ζ, ζ, 0)": {"ζ = 0": [0, 0, 0, 59, 59, 70, 79, 79, 100], "ζ = 1/6*": [26, 36, 40, 48, 49, 60, 90, 96, 101], "ζ = 1/4*": [29, 29, 35, 58, 61, 63, 94, 98, 101], "ζ = 1/3*": [26, 26, 34, 63, 63, 71, 95, 98, 98], "ζ = 1/2": [19, 36, 44, 47, 50, 72, 88, 98, 109]}, "(0, 0, ζ)": {"ζ = 0": [0, 0, 0, 59, 59, 70, 79, 79, 100], "ζ = 1/8*": [9, 9, 13, 57, 57, 69, 82, 82, 102], "ζ = 1/4*": [19, 19, 26, 53, 53, 64, 90, 90, 108], "ζ = 3/8*": [28, 28, 38, 49, 49, 58, 96, 96, 113], "ζ = 1/2": [32, 32, 45, 47, 47, 53, 98, 98, 115]}}, "density_of_states": {"bin_width_cm-1": 10, "percent_of_modes": [0, 2, 13, 16, 9, 15, 11, 0, 4, 20, 9, 0]}, "mean_frequency_cm-1": 61, "mean_frequency_by_element_cm-1": {"Hg": 48, "Bi": 68}, "debye_temperature_of_the_mean_frequency_K": 117, "widest_gap_cm-1": 7, "branch_groups": [{"branches": 6, "range_cm-1": [0, 72], "kinetic_energy_percent": {"Bi": 51, "Hg": 49}}, {"branches": 3, "range_cm-1": [79, 115], "kinetic_energy_percent": {"Bi": 97}}], "zero_point_energy_meV_per_atom": 11.4, "vibrational_free_energy_meV_per_atom": {"50 K": 8, "100 K": -5, "200 K": -48, "298 K": -103, "600 K": -316, "1000 K": -659}, "vibrational_entropy_J_per_K_mol_atoms": {"50 K": 17.2, "100 K": 32.1, "200 K": 48.7, "298 K": 58.5, "600 K": 75.9, "1000 K": 88.6}, "isochoric_heat_capacity_J_per_K_mol_atoms": {"50 K": 19.0, "100 K": 23.1, "200 K": 24.5, "298 K": 24.7, "600 K": 24.9, "1000 K": 24.9}, "isochoric_specific_heat_at_298_K_J_per_g_K": 0.12, "mean_on_site_force_constant_N_per_m": {"Hg": 31, "Bi": 68}, "rms_displacement_along_one_axis_at_298_K_Å": {"Hg": 0.158, "Bi": 0.138}, "rms_displacement_along_one_axis_at_0_K_Å": {"Hg": 0.045, "Bi": 0.04}, "rms_displacement_by_axis_at_298_K_Å": {"Hg": {"c": 0.145, "perpendicular to c": 0.164}, "Bi": {"c": 0.143, "perpendicular to c": 0.135}}}, "structure": {"cell": {"a": 4.469, "c": 5.561}, "sites": [["Hg", "1a", 0, 0, 0], ["Bi", "2d", "1/3", "2/3", 0.3453]], "relaxed_in": "r²SCAN+rVV10", "starting_structure": "a calculated one, made by putting other elements into a structure from the Materials Project or the Crystallography Open Database and relaxing it with the learned potential PET-OMat"}, "ground_state": {"method": "r²SCAN+rVV10", "program": "dft", "energy_above_hull_meV_per_atom": 59, "magnetic_order": "none"}, "notes_on_the_results": {"notes": ["The zone's boundary is listed only where a wave doubles the cell. The softest mode there has 58% of its kinetic energy on Bi and 42% on Hg. Hg moves furthest.", "The remaining notes are on the crystal's structure and ground state.", "Spin–orbit coupling takes the ground state's density of states at the Fermi level from 0.28 to 0.44 per eV per atom."]}, "run_times": {"this_property": ["r²SCAN+rVV10 single point, 2 runs (3 atoms): 11 s (1,944 k-points) and 26 s (3,888 k-points) on 4 vCPUs (AMD EPYC).", "r²SCAN+rVV10 single point, 20 runs: from 14 s (3 atoms, 1,944 k-points) to 2.3 min (6 atoms, 1,944 k-points) on 16 vCPUs, summing to 18 min.", "phonopy, phonon spectrum and thermal properties from given force constants (3 atoms): 1 s on 4 vCPUs (AMD EPYC).", "phonopy, phonon density of states from given force constants (3 atoms): 1 s on 4 vCPUs (AMD EPYC).", "phonopy, phonon dispersion from given force constants (3 atoms): 1 s on 4 vCPUs (AMD EPYC).", "Together these used 4.8 vCPU-hours."]}}